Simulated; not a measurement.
{"formula": "CaF2", "space_group": "Fm-3m", "property": "a first look at the mean thermal expansion and, from orthorhombic up, each axis's", "method": {"name": "quasi-harmonic phonons in a learned potential, starting from the crystal as relaxed in r²SCAN", "program": "the learned potential PET-OMAD", "settings": {"potential": "PET-OMAD"}, "run_in": "PET-OMAD", "by_quantity": ["bulk modulus: PET-OMAD, Reuss's bound at 300 K, on a structure that the potential relaxed and DFT didn't", "Grüneisen parameter, linear thermal expansion: PET-OMAD, quasi-harmonic to first order, on a structure that the potential relaxed and DFT didn't, at 300 K", "heat capacity: PET-OMAD, quasi-harmonic to first order, at constant pressure, on a structure that the potential relaxed and DFT didn't, at 300 K"], "in_general": "The potential, not DFT, relaxes the crystal, whose phonons are calculated with it pulled and pushed. Grüneisen's relation gives the expansion, at the volume of 0 K. A potential's phonons can change erratically with strain. Which axis expands most is often wrong. The potential gives the forces and stresses. Our own scripts relax the crystal and take its compliance and force constants by finite differences, phonopy interpolates those, and the scripts sum over the modes.", "caveats": ["This first-order formula was chosen here over the full quasi-harmonic one because it matched measured expansions better, and this crystal may have been among those compared."]}, "structure": {"cell": {"a": 5.439}, "sites": [["Ca", "4a", 0, 0, 0], ["F", "8c", 0.25, 0.25, 0.25]], "relaxed_in": "r²SCAN", "starting_structure": "a measured one from the Crystallography Open Database"}, "values": {"mean_linear_thermal_expansion_at_300_K_by_a_learned_potential_in_10⁻⁶/K": 20.1, "mean_linear_thermal_expansion_from_300_to_1000_K_by_a_learned_potential_in_10⁻⁶/K": null, "mean_Grüneisen_parameter_at_300_K_by_a_learned_potential": 1.83, "thermal_pressure_coefficient_at_300_K_by_a_learned_potential_in_MPa/K": 4.98, "Reuss_bulk_modulus_at_300_K_by_a_learned_potential_in_GPa": "79.2 (and 86.3 at 0 K without vibrations)", "heat_capacity_at_constant_pressure_at_300_K_by_a_learned_potential_in_J/(K·mol_of_atoms)": 22.7, "thermal_expansion_along_a_at_300_K_by_a_learned_potential_in_10⁻⁶/K": 20.1, "thermal_expansion_along_b_at_300_K_by_a_learned_potential_in_10⁻⁶/K": 20.1, "thermal_expansion_along_c_at_300_K_by_a_learned_potential_in_10⁻⁶/K": 20.1}, "notes_on_the_results": {"notes": ["Thermal expansion, quasi-harmonic to first order, in the learned potential PET-OMAD, which learned PBEsol. The potential itself relaxed the crystal, to 13.26 Å³ per atom, and every value here is for that structure, which DFT didn't relax. The phonons are on a dense mesh, with the crystal pulled and pushed a little. It leaves out electrons, spins, defects, melting and other changes of phase, and any anharmonicity beyond the modes' shift with strain.", "At 300 K the mean linear coefficient is 20.1 × 10⁻⁶/K. The mean coefficient is 9.4 at 100 K, 17.5 at 200 K, 21.2 at 400 K, 21.7 at 500 K and 22.1 at 700 K. By 1000 K its mean length has changed by over 1.7%, beyond which this first-order theory isn't trusted. At face value, and if the crystal stays solid, it gives an average of 21.8 from 300 to 1000 K, which isn't counted as a result. The modes and the stiffness are kept as at 0 K, so a real crystal's coefficient usually rises further when hot.", "At 300 K the coefficient is the mean Grüneisen parameter, 1.83, times the heat capacity, 2.72 J/(K cm³), over three times the bulk modulus, 82.6 GPa by Reuss's bound, all at the volume that zero-point motion gives at 0 K. The first two multiply to the thermal pressure coefficient, by which the pressure rises at fixed volume: 4.98 MPa/K.", "The lowest third of the modes, at 159 cm⁻¹ on average and with 54% of their kinetic energy on F, have a Grüneisen parameter of 1.80, and add 7.1 × 10⁻⁶/K to the mean coefficient. For the middle third (250 cm⁻¹, 59% on F) those are 2.11 and 7.8, and for the highest (335 cm⁻¹, 87% on F) 1.55 and 5.2.", "Zero-point motion changes the static crystal's volume by +1.18%, and warming to 300 K by a further +1.10%. That takes the bulk modulus from the static crystal's 86.3 GPa to 79.2. The heat capacity at 300 K is 22.0 J/(K·mol of atoms) at constant volume, and 22.7 at constant pressure."]}, "run_times": {"this_calculation": ["The learned potential PET-OMAD, relaxation (3 atoms): 11 s on 4 vCPUs (AMD EPYC).", "The learned potential PET-OMAD, relaxation, and quasi-harmonic phonons in supercells (3-atom unit cell): 29 s on 4 vCPUs (AMD EPYC).", "Together these used 2.7 vCPU-minutes."]}}